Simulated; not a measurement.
{"formula": "RbBCl4", "space_group": "P-42_1c", "property": "relaxed structure and formation energy", "method": {"name": "r²SCAN+rVV10", "program": "dft"}, "notes": ["A learned potential took the relaxation's first steps, and DFT finished it. No distortion of lower symmetry was looked for, except any that an order of spins or orbitals brings, so the crystal may be unstable against one.", "The hull is built from a list of measured and predicted phases of these elements, in the same method. Most of those were relaxed by a learned potential and then loosely by DFT, which in a few left the potential's cell as it was.", "The formation energy is relative to bcc Rb, α-rhombohedral B and Cl₂ molecules.", "The gap of a halide in r²SCAN+rVV10 is typically 25 to 35% too narrow, by our tests."], "values": {"formation_energy_eV_per_atom": -1.607, "energy_above_hull_meV_per_atom": 15, "cohesive_energy_eV_per_atom": 3.67, "band_gap_eV": 5.97, "gap_is_direct": true, "least_direct_gap_eV": 5.97, "density_g_per_cm3": 2.42, "volume_Å3_per_atom": 27.26, "magnetic_order": "none", "dimensions_of_bonding": 3, "is_polar": false, "nearest_neighbours_Å": {"B–Cl": 1.86, "Rb–Cl": 3.38}, "neighbours": {"Rb": "12 Cl (4 at 3.38, 4 at 3.42 and 4 at 4.07 Å)", "B": "4 Cl at 1.86 Å", "Cl": "1 B at 1.86 Å and 3 Rb (1 at 3.38, 1 at 3.42 and 1 at 4.07 Å)"}, "shortest_distances_of_other_pairs_Å": {"Rb–B": 4.09}, "lowest_mixture_of_other_formulas": [{"formula": "BCl3", "space_group": "P6_3/m", "share_of_atoms": 0.667, "formation_energy_eV_per_atom": -1.172, "structure_is_from": "the Materials Project"}, {"formula": "RbCl", "space_group": "Pm-3m", "share_of_atoms": 0.333, "formation_energy_eV_per_atom": -2.282, "structure_is_from": "the Materials Project"}], "energy_above_that_mixture_meV_per_atom": -65}, "measured": ["Measured on RbBCl4 (phase not stated): formation enthalpy -220.7 kcal/mol."], "structure": {"cell": {"a": 6.325, "c": 8.176}, "sites": [["Rb", "2a", 0, 0, 0], ["B", "2b", 0, 0, 0.5], ["Cl", "8e", 0.0609, 0.2327, 0.3693]], "relaxed_in": "r²SCAN+rVV10", "before_relaxation": {"source": "a calculated one, made by putting other elements into a structure from the Materials Project or the Crystallography Open Database and relaxing it with the learned potential PET-OMat", "space_group": "P-42_1c", "cell": {"a": 6.613, "c": 8.474}, "sites": [["Rb", "2a", 0, 0, 0], ["B", "2b", 0, 0, 0.5], ["Cl", "8e", 0.0702, 0.2195, 0.3731]]}}, "notes_on_the_results": {"notes": ["The crystal lies 15 meV per atom above another structure of this formula, one from OQMD in space group Pnma. That structure has a formation energy of −1.622 eV per atom and 25.5 Å³ per atom, and is listed with 24 atoms in its primitive cell. On its own mesh of k-points, that structure's gap is 6.1 eV in r²SCAN+rVV10.", "The RbCl in the mixture lies 5 meV per atom below its usual form, which is in space group Fm-3m (COD 9009736).", "No moments survive from a start with parallel spins.", "The band gap is direct, at Γ."], "on_the_method": {"known_error": "On compounds with a large volume per atom in our tests, it missed measured formation enthalpies by 0.06 eV per atom and volumes by 1.7% on average. Its competing phases and elements may have used any of our builds. Put on one zero, their energies agreed within 0.13 meV per atom in nine of ten, but about one magnetic run in fifty ended in another state."}}, "run_times": {"relaxation_and_ground_state": ["The learned potential PET-MAD, first guess at the structure, which DFT may not use (12 atoms): 10 s on 4 vCPUs (AMD EPYC).", "r²SCAN+rVV10 single point, 2 runs (12 atoms): 19 s (108 k-points) and 26 s (36 k-points, spin-polarised) on 4 vCPUs (Intel Xeon).", "r²SCAN+rVV10 relaxation (12 atoms, 36 k-points, 6 steps): 22 s on 4 vCPUs (Intel Xeon).", "r²SCAN+rVV10 single point with band energies (12 atoms, 36 k-points, bands at 42 k-points): 11 s on 16 vCPUs (Intel Xeon).", "r²SCAN+rVV10 single point with band energies, 2 runs (12 atoms, 36 k-points): 18 s (bands at 13 k-points) and 18 s (bands at 10 k-points) on 4 vCPUs (Intel Xeon).", "Together these used 10 vCPU-minutes."]}}